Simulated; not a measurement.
{"formula": "Fe3P", "space_group": "I-4", "property": "a first look at the mean thermal expansion and, from orthorhombic up, each axis's", "method": {"name": "quasi-harmonic phonons in a learned potential, starting from the crystal as relaxed in r²SCAN", "program": "the learned potential PET-OMat", "settings": {"potential": "PET-OMat"}, "run_in": "PET-OMat", "by_quantity": ["bulk modulus: PET-OMat, Reuss's bound at 300 K, on a structure that the potential relaxed and DFT didn't", "Grüneisen parameter: PET-OMat, quasi-harmonic to first order, on a structure that the potential relaxed and DFT didn't, at 300 K", "heat capacity: PET-OMat, quasi-harmonic to first order, at constant pressure, on a structure that the potential relaxed and DFT didn't, at 300 K", "linear thermal expansion: PET-OMat, quasi-harmonic to first order, on a structure that the potential relaxed and DFT didn't, at 300 K; a mean over directions"], "in_general": "The potential, not DFT, relaxes the crystal, whose phonons are calculated with it pulled and pushed. Grüneisen's relation gives the expansion, at the volume of 0 K. A potential's phonons can change erratically with strain. Which axis expands most is often wrong. The potential gives the forces and stresses. Our own scripts relax the crystal and take its compliance and force constants by finite differences, phonopy interpolates those, and the scripts sum over the modes.", "caveats": ["This first-order formula was chosen here over the full quasi-harmonic one because it matched measured expansions better, and this crystal may have been among those compared."]}, "caution": "Some of these results are doubtful; see the notes after them.", "structure": {"cell": {"a": 9.115, "c": 4.377}, "sites": [["Fe", "8g", 0.0121, 0.1422, 0.2465], ["Fe", "8g", 0.0855, 0.5991, 0.0123], ["Fe", "8g", 0.1859, 0.7121, 0.4904], ["P", "8g", 0.0252, 0.2086, 0.7445]], "relaxed_in": "r²SCAN", "starting_structure": "a calculated one from the Materials Project"}, "values": {"mean_linear_thermal_expansion_at_300_K_by_a_learned_potential_in_10⁻⁶/K": 10.8, "mean_linear_thermal_expansion_from_300_to_1000_K_by_a_learned_potential_in_10⁻⁶/K": null, "mean_Grüneisen_parameter_at_300_K_by_a_learned_potential": 1.82, "thermal_pressure_coefficient_at_300_K_by_a_learned_potential_in_MPa/K": 6.03, "Reuss_bulk_modulus_at_300_K_by_a_learned_potential_in_GPa": "181.3 (and 189.9 at 0 K without vibrations)", "heat_capacity_at_constant_pressure_at_300_K_by_a_learned_potential_in_J/(K·mol_of_atoms)": 22.8, "thermal_expansion_along_a_at_300_K_by_a_learned_potential_in_10⁻⁶/K": 5.4, "thermal_expansion_along_b_at_300_K_by_a_learned_potential_in_10⁻⁶/K": 5.4, "thermal_expansion_along_c_at_300_K_by_a_learned_potential_in_10⁻⁶/K": 21.7}, "notes_on_the_results": {"notes": ["Thermal expansion, quasi-harmonic to first order, in the learned potential PET-OMat, which learned PBE. The potential itself relaxed the crystal, to 11.14 Å³ per atom, and every value here is for that structure, which DFT didn't relax. The phonons are on a dense mesh, with the crystal pulled and pushed a little. The axes are those of its cell in I-4, with a = 9.04 and c = 4.36 Å. The values along them are very unsure: the length of our pulls alone can part two equivalent directions by 10 × 10⁻⁶/K, as it did when hcp Zr was treated as orthorhombic. It leaves out electrons, spins, defects, melting and other changes of phase, and any anharmonicity beyond the modes' shift with strain. PET-OMat takes no spins as input, and learned mostly from parallel ones.", "At 300 K the mean linear coefficient is 10.8 × 10⁻⁶/K: 5.4 across c and 21.7 along c. The mean coefficient is 5.5 at 100 K, 9.5 at 200 K, 11.4 at 400 K, 11.7 at 500 K and 11.9 at 700 K. By 1000 K its length along an axis has changed by over 1.7%, beyond which this first-order theory isn't trusted. At face value, and if the crystal stays solid, it gives an average of 11.7 from 300 to 1000 K, which isn't counted as a result. The modes and the stiffness are kept as at 0 K, so a real crystal's coefficient usually rises further when hot.", "At 300 K the coefficient is the mean Grüneisen parameter, 1.82, times the heat capacity, 3.31 J/(K cm³), over three times the bulk modulus, 185.6 GPa by Reuss's bound, all at the volume that zero-point motion gives at 0 K. The first two multiply to the thermal pressure coefficient, by which the pressure rises at fixed volume: 6.03 MPa/K.", "The lowest third of the modes, at 131 cm⁻¹ on average and with 89% of their kinetic energy on Fe, have a Grüneisen parameter of 1.46, and add 3.1 × 10⁻⁶/K to the mean coefficient. For the middle third (205 cm⁻¹, 93% on Fe) those are 1.98 and 4.0, and for the highest (340 cm⁻¹, 57% on P) 2.07 and 3.7.", "If the cell were held, the thermal pressure would grow by 5.35 across c and 7.99 along c, in MPa/K. The compliances that turn that into strain, at the volume of 0 K, are S₁₁ + S₁₂ = 4.00, S₁₃ = −2.00 and S₃₃ = 5.39 per TPa.", "Zero-point motion changes the static crystal's volume by +0.62%, and warming to 300 K by a further +0.61%. That takes the bulk modulus from the static crystal's 189.9 GPa to 181.3. The heat capacity at 300 K is 22.4 J/(K·mol of atoms) at constant volume, and 22.8 at constant pressure."], "on_the_method": {"caveats": ["The phonons are on a dense mesh, with the crystal pulled and pushed a little. The axes are those of its cell in I-4, with a = 9.04 and c = 4.36 Å. The values along them are very unsure: the length of our pulls alone can part two equivalent directions by 10 × 10⁻⁶/K, as it did when hcp Zr was treated as orthorhombic. It leaves out electrons, spins, defects, melting and other changes of phase, and any anharmonicity beyond the modes' shift with strain."]}}, "run_times": {"this_calculation": ["The learned potential PET-OMat, relaxation (16 atoms): 19 s on 4 vCPUs (AMD EPYC).", "The learned potential PET-OMat, relaxation, and quasi-harmonic phonons in supercells (16-atom unit cell): 2.6 min on 4 vCPUs (AMD EPYC).", "Together these used 12 vCPU-minutes."]}}